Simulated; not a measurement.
{"formula": "Pb2VO2(SeO3)2Cl", "space_group": "P2_1", "property": "relaxed structure and ground state", "method": {"name": "PBE+D3", "program": "dft", "in_general": "The crystal is relaxed with density functional theory in a plane-wave PAW code, using PBE+D3, with spin. That is PBE, a GGA functional, with the D3(BJ) correction for dispersion forces. DFT starts from a learned potential's guess (PET-MAD or PET-OMat) where that lies near the starting structure, and from the starting structure too where the guess goes far. A few collinear magnetic orders are tried wherever a moment survives, and the relaxation keeps the starting symmetry unless such an order lowers it. All this is at 0 K, for perfectly ordered crystals, without zero-point energy, spin–orbit coupling or a Hubbard U.", "caveats": ["Spin–orbit coupling, which is left out, may narrow or close this gap. In our tests on 186 insulators with lead, pooled over methods from PBE and r²SCAN to hybrids and G₀W₀, it took 0.3 eV off the gap in the median, and up to 1.4."]}, "caution": "Some of these results are doubtful; see the notes after them.", "structure": {"cell": {"a": 8.42, "b": 5.334, "c": 10.717, "beta": 111.47}, "sites": [["Pb", "2a", 0.1764, 0, 0.1832], ["Pb", "2a", 0.2952, 0.4713, 0.5093], ["V", "2a", 0.3517, 0.4963, 0.9429], ["Se", "2a", 0.1293, 0.9819, 0.8057], ["Se", "2a", 0.4945, 0.4666, 0.2732], ["Cl", "2a", 0.1244, 0.9598, 0.4559], ["O", "2a", 0.0834, 0.4329, 0.2588], ["O", "2a", 0.1335, 0.2547, 0.8939], ["O", "2a", 0.1846, 0.7579, 0.9402], ["O", "2a", 0.3271, 0.3956, 0.1267], ["O", "2a", 0.3311, 0.5383, 0.7864], ["O", "2a", 0.427, 0.7345, 0.3284], ["O", "2a", 0.4454, 0.2512, 0.3756], ["O", "2a", 0.4735, 0.1758, 0.9661]], "relaxed_in": "PBE+D3", "starting_structure": "a measured one from the Crystallography Open Database", "before_relaxation": {"space_group": "P2_1", "cell": {"a": 8.333, "b": 5.317, "c": 10.71, "beta": 111.7}, "sites": [["Pb", "2a", 0.1767, 0, 0.1829], ["Pb", "2a", 0.2927, 0.458, 0.5025], ["V", "2a", 0.3467, 0.4774, 0.9432], ["Se", "2a", 0.125, 0.9668, 0.808], ["Se", "2a", 0.4919, 0.4532, 0.2748], ["Cl", "2a", 0.1195, 0.9442, 0.4466], ["O", "2a", 0.0885, 0.4186, 0.2591], ["O", "2a", 0.1312, 0.2324, 0.8981], ["O", "2a", 0.174, 0.7419, 0.9349], ["O", "2a", 0.3269, 0.3834, 0.1282], ["O", "2a", 0.3293, 0.5123, 0.7878], ["O", "2a", 0.424, 0.7131, 0.3324], ["O", "2a", 0.4433, 0.233, 0.3738], ["O", "2a", 0.4784, 0.1561, 0.9692]]}}, "values": {"volume_Å3_per_atom": 16.0, "density_g_per_cm3": 5.83, "formation_energy_eV_per_atom": -1.377, "band_gap_eV": 1.36, "least_direct_gap_eV": 1.43, "magnetic_order": "none"}, "measured": ["Measured at an unlisted temperature: a = 8.333 Å, b = 5.317 Å, c = 10.710 Å and β = 111.70° (Cao et al., Inorganic Chemistry, 2014; COD 4340646). The relaxed volume is 1.6% larger. In the measured cell, the relaxed fractional coordinates put every atom within 0.10 Å of its measured place."], "notes_on_the_results": {"notes": ["Relaxed Pb₂VO₂(SeO₃)₂Cl: space group P2_1, 28 atoms in the primitive cell, 16.00 Å³ per atom, 5.83 g/cm³", "Neighbours: Pb1 has 6 O at 2.54 to 2.93 Å and 1 Cl at 3.12 Å [1 more O at 3.15 Å]. Pb2 has 6 O at 2.52 to 2.92 Å and 2 Cl at 2.93 and 3.04 Å. V has 6 O (2 at 1.64 to 1.73 and 4 at 1.96 to 2.15 Å, the nearest two 105° apart) [VO₆ octahedron, uneven bonds, angles 73 to 105°]. Se1 and Se2 have 3 O at 1.69 to 1.80 Å [SeO₃ trigonal pyramid]. Cl has 3 Pb (1 at 2.93, 1 at 3.04 and 1 at 3.12 Å). O1 has 1 Se at 1.69 Å and 2 Pb at 2.63 and 2.66 Å. O2, O3 and O4 have 1 Se at 1.72 to 1.80 Å, 1 V at 1.97 to 2.15 Å (Se–O–V 117 to 119°) and 1 Pb at 2.64 to 2.93 Å. O5 has 1 V at 1.64 Å and 1 Pb at 2.89 Å (V–O–Pb 165°). O6 and O7 have 1 Se at 1.72 to 1.74 Å and 3 Pb at 2.52 to 2.92 Å. O8 has 2 V at 1.73 and 1.96 Å (148° apart). The shortest V–V distance is 3.55 Å.", "DFT ends in this structure both from the starting structure and from a learned potential's guess.", "Formation energy: −1.377 eV per atom, from fcc Pb (space group Fm-3m), bcc V (space group Im-3m), trigonal Se (space group P3_121), Cl₂ molecules and O₂ molecules.", "Magnetism: no moments survive from a start with parallel spins.", "Band gap (PBE+D3): 1.36 eV, indirect, from a point near k = (0, 0.39, 0.5) to Γ. The least direct gap is 1.43 eV, at the zone-boundary point k = (0, 0, 0.5). Spin–orbit coupling, which is left out, may narrow or close this gap. In our tests on 186 insulators with lead, pooled over methods from PBE and r²SCAN to hybrids and G₀W₀, it took 0.3 eV off the gap in the median, and up to 1.4. Here k is in the reciprocal axes of the conventional cell."], "on_the_method": {"caveats": ["D3's coefficients change steeply with this crystal's size, which may have given it a false cell, energy, modulus or magnetic order."]}}, "run_times": {"this_calculation": ["The learned potential PET-OMat, first guess at the structure, which DFT may not use (28 atoms): 10 s on 4 vCPUs (Intel Xeon).", "PBE+D3 single point, 2 runs (28 atoms, 24 k-points, spin-polarised): 28 to 54 s each on 4 vCPUs.", "PBE+D3 relaxation, 2 runs (28 atoms): 28 s (96 k-points, 3 steps) and 42 s (24 k-points, 15 steps) on 16 vCPUs (AMD EPYC).", "PBE+D3 relaxation (28 atoms, 12 k-points, 12 steps): 80 s on 4 vCPUs (Intel Xeon).", "PBE+D3 single point with band energies (28 atoms, 24 k-points, bands at 58 k-points): 23 s on 16 vCPUs (AMD EPYC).", "PBE+D3 single point with band energies (28 atoms, 24 k-points, bands at 20 k-points): 34 s on 4 vCPUs (Intel Xeon).", "s-dftd3, D3 dispersion energies at several volumes (28 atoms): 1 s on 4 vCPUs (AMD EPYC).", "Together these used 39 vCPU-minutes."]}}